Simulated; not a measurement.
{"formula": "Ce2NiB10", "space_group": "Pbam", "property": "plasma frequency and Fermi velocity", "method": {"name": "r²SCAN", "program": "The DFT code and BoltzTraP2 26.3.1", "known_error": "In our tests on 28 metals, its plasma frequencies missed the measured ones by 13% in the median and were mostly too high, most of all in the magnets Fe and FeSn, at 1.7 and 2.6 times the measured."}, "notes": ["BoltzTraP2 interpolated the bands from 6511 irreducible k-points. The sums over the Fermi surface are at 300 K, without spin–orbit coupling. The plasma frequency is Drude's, unscreened. All electrons are taken to have one mean free path λ, which isn't calculated. Correlations that make electrons heavier are left out.", "These are the figures of the magnetic order that is given, and can change much with that order.", "Where Ce's 4f states lie at the Fermi level, their correlation can make the real velocity and plasma frequency far lower.", "The remaining notes are on the crystal's structure and ground state.", "r²SCAN leaves the 4f electron of trivalent Ce at the Fermi level, which can make an insulator a metal. A partly filled 4f shell has several states in r²SCAN, and a calculation can end in one that is up to 0.1 eV per atom above the lowest.", "r²SCAN can give a metal moments that are too large, or that the real one lacks, and can choose the wrong order."], "values": {"plasma_frequency_eV": 2.46, "rms_fermi_velocity_1e5_m_per_s": 2.3, "resistivity_times_mean_free_path_1e-16_ohm_m2": 23.2, "lowest_plasma_frequency_eV": 2.05, "highest_plasma_frequency_eV": 2.76, "resistivity_times_mean_free_path_along_best_axis_1e-16_ohm_m2": 18.3, "resistivity_times_mean_free_path_along_worst_axis_1e-16_ohm_m2": 27.9, "spin_polarisation_of_current_percent": -39}, "structure": {"cell": {"a": 5.604, "b": 11.15, "c": 4.168}, "sites": [["Ce", "4g", 0.1866, 0.3622, 0], ["Ni", "2b", 0, 0, 0.5], ["B", "4h", 0.031, 0.187, 0.5], ["B", "4h", 0.1266, 0.5407, 0.5], ["B", "4h", 0.1579, 0.6977, 0.5], ["B", "8i", 0.1993, 0.1135, 0.1996]], "relaxed_in": "r²SCAN", "starting_structure": "a measured one from the Crystallography Open Database"}, "ground_state": {"method": "r²SCAN", "program": "dft", "energy_above_hull_meV_per_atom": 0, "magnetic_order": "ferromagnetic"}, "notes_on_the_results": {"notes": ["The plasma frequency is 2.76 eV along a, 2.51 along c and 2.05 along b, with a root mean square of 2.46.", "The resistivity times λ is 18.3 × 10⁻¹⁶ Ω m² along a, 25.7 along c and 27.9 along b, with a harmonic mean of 23.2.", "The mean plasma frequency is 1.36 eV for the majority spin and 2.05 eV for the minority spin, which add in squares. In these sums the two spins have 0.33 and 0.10 states per eV and atom, with root-mean-square velocities of 1.46 and 3.92 × 10⁵ m/s. With one relaxation time, the current's spin polarisation is 39%, in favour of the minority spin."]}, "run_times": {"this_property": ["r²SCAN single point with band energies, 31 runs (26 atoms, 360 k-points, spin-polarised): from 2.9 min (bands at 466 k-points) to 5.8 min (bands at 465 k-points) on 16 vCPUs (AMD EPYC), summing to 2.0 h.", "BoltzTraP2, band interpolation and Boltzmann transport, 5 runs (26 atoms, 25 bands): from 5 s (64 irreducible k-points) to 59 s (2,445 irreducible k-points) on 4 vCPUs (AMD EPYC), summing to 88 s.", "BoltzTraP2, band interpolation and Boltzmann transport (26 atoms, 25 bands, 6,511 irreducible k-points): 2.6 min on 32 vCPUs (AMD EPYC).", "Together these used 34 vCPU-hours."]}}